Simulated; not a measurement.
{"formula": "Cu3TaSe4", "space_group": "P-43m", "property": "relaxed structure and formation energy", "method": {"name": "r²SCAN", "program": "dft", "known_error": "On compounds other than oxides and halides in our tests, it missed measured formation enthalpies by 0.06 eV per atom and volumes by 1.6% on average."}, "notes": ["A learned potential took the relaxation's first steps, and DFT finished it. No distortion of lower symmetry was looked for, except any that an order of spins or orbitals brings, so the crystal may be unstable against one.", "The values with spin–orbit coupling rest on a further run, with no atom moved. All the others leave it out.", "The hull is built from a list of measured and predicted phases of these elements, in the same method. Most of those were relaxed by a learned potential and then loosely by DFT, which in a few left the potential's cell as it was.", "In our tests the cohesive energies of 22 transition metals missed by 0.4 eV per atom on average, and a compound carries its elements' errors in proportion.", "The formation energy is relative to fcc Cu, bcc Ta and trigonal Se.", "Our list of phases has no other structure of this formula, so none was compared.", "r²SCAN puts Cu's and Ag's filled d levels too high, so such a compound's gap is typically 0.6 to 1.1 eV too narrow, and can close."], "values": {"formation_energy_eV_per_atom": -0.6, "energy_above_hull_meV_per_atom": 0, "cohesive_energy_eV_per_atom": 4.32, "band_gap_eV": 1.78, "gap_is_direct": false, "least_direct_gap_eV": 2.24, "density_g_per_cm3": 6.27, "volume_Å3_per_atom": 22.76, "magnetic_order": "none", "formation_energy_with_spin_orbit_eV_per_atom": -0.598, "band_gap_with_spin_orbit_eV": 1.75, "least_direct_gap_with_spin_orbit_eV": 2.2, "dimensions_of_bonding": 3, "is_polar": false, "nearest_neighbours_Å": {"Ta–Se": 2.44, "Cu–Se": 2.45}, "neighbours": {"Cu": "4 Se at 2.45 Å and 2 Ta at 2.83 Å [CuSe₄ tetrahedron]", "Ta": "4 Se at 2.44 Å and 6 Cu at 2.83 Å [TaSe₄ tetrahedron]", "Se": "1 Ta at 2.44 Å and 3 Cu at 2.45 Å"}, "lowest_mixture_of_other_formulas": [{"formula": "CuTaSe3", "space_group": "Pnma", "share_of_atoms": 0.625, "formation_energy_eV_per_atom": -0.719, "structure_is_by_analogy": true}, {"formula": "Cu3Se2", "space_group": "P-42_1m", "share_of_atoms": 0.312, "formation_energy_eV_per_atom": -0.191, "structure_is_from": "the Materials Project"}, {"formula": "Cu", "share_of_atoms": 0.062}], "energy_above_that_mixture_meV_per_atom": -90}, "measured": ["The measured optical gap is 2.35 eV, at an unstated temperature, by optical absorption, taken here to be of the form with space group P-43m (quoted by Kehoe et al., Journal of Materials Chemistry C, 2015).", "Measured: band gap 2.36 eV (powder, optical measurement).", "Measured: band gap 2.43 eV (powder, optical absorption).", "Measured: band gap 2.35 eV (sulvanite)."], "structure": {"cell": {"a": 5.668}, "sites": [["Cu", "3c", 0, 0.5, 0.5], ["Ta", "1b", 0.5, 0.5, 0.5], ["Se", "4e", 0.2512, 0.2512, 0.2512]], "relaxed_in": "r²SCAN", "before_relaxation": {"source": "a calculated one from the Materials Project", "space_group": "P-43m", "cell": {"a": 5.668}, "sites": [["Cu", "3c", 0, 0.5, 0.5], ["Ta", "1b", 0.5, 0.5, 0.5], ["Se", "4e", 0.2512, 0.2512, 0.2512]]}}, "notes_on_the_results": {"notes": ["The relaxed crystal is itself among the listed phases, one from the Materials Project, and the Materials Project or the COD lists a sample in its space group.", "No moments survive from a start with parallel spins.", "The band gap is indirect, from R to X. The least direct gap lies at X."]}, "run_times": {"relaxation_and_ground_state": ["r²SCAN single point, 3 runs (8 atoms): from 4 s (32 k-points) to 11 s (54 k-points, spin-polarised) on 4 vCPUs (AMD EPYC), summing to 24 s.", "r²SCAN relaxation (8 atoms, 54 k-points, 3 steps): 16 s on 4 vCPUs (AMD EPYC).", "r²SCAN single point with band energies, 3 runs (8 atoms, 54 k-points): from 6 s (bands at 12 k-points) to 13 s (bands at 28 k-points) on 4 vCPUs (AMD EPYC), summing to 26 s.", "r²SCAN+SOC single point with band energies (8 atoms, 32 k-points, bands at 9 k-points): 35 s on 4 vCPUs (AMD EPYC).", "Together these used 6.7 vCPU-minutes."]}}